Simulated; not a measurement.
{"series": "A molecule breaks one of a surface atom's bonds (the proton's relay: none; the surface: Si(100)-(2×1), with one F on each dimer atom; the site: 1; the bond: to *Si (a back bond); the atom's end groups: F; the atom's bonds to the solid: 3; the reacting element: Sn)", "what_changes": "the etchant", "about": "These values are gathered from the members' own records, and the series may have further members that aren't given here. A pair of members is compared in the methods that have both. The methods disagree on it if two put it in opposite orders, each by more than any stated margin, and it's otherwise too close to tell if one is within that margin. Signs are counted likewise. A percentage is null where the mean size is within the margin. Agreement between methods doesn't show that they're right.", "quantities": [{"quantity": "the reaction energy, in eV", "methods_and_checks": [{"for": ["F₂"], "about": "Plane-wave PAW DFT on slabs in VASP 6.6.1, with no zero-point terms. A learned potential proposed the structures, r²SCAN+rVV10 converged them, and any other method is a single point on those. Where 17 saddles from the same search were set against experiments, mostly for small molecules on silicon and metals, r²SCAN+rVV10's energy from the gas was off by 0.38 eV on average (70% of their mean size), and too low in 16. Against seven measured activation energies of eliminations from silanes, halodisilanes and germanes in the gas, r²SCAN+rVV10 with zero-point terms was off by 0.18 eV on average (8%), and missed our mark on the changes between like reactions (0.28 eV off, or about 100% of their mean size). On those molecules ωB97M-V (7%) and CCSD(T) (5%) met our marks. The highest step of one atom's removal didn't predict the measured activation energies of eight whole etches of Si and SiO₂, and missed our mark. Three of those, all by halogens or their atoms, had a stage for which no path to a stable product was found, and the other five were off by 0.8 eV on average (about 80%). These checks, and any counts of repeated searches, are from calculations in our DFT code, another code. The quickest 26 of 28 steps that were searched afresh in both codes had the same sort of outcome, though in one a search found only a part of the path. Their r²SCAN+rVV10 barriers and other energies differed by a mean 0.018 eV (under 2%), and by at most 0.05 eV but for two reaction energies (0.13 and 0.28 eV), whose searches probably found different products. The other 2 weren't compared. RPBE has no dispersion term, so can put a state that dispersion binds, as it does a large adsorbed molecule, far too high. The methods' agreement is therefore also counted without it."}, {"for": ["HF"], "about": "Plane-wave PAW DFT on slabs in VASP 6.6.1, with no zero-point terms. A learned potential proposed the structures, r²SCAN+rVV10 converged them, and any other method is a single point on those. Where 17 saddles from the same search were set against experiments, mostly for small molecules on silicon and metals, r²SCAN+rVV10's energy from the gas was off by 0.38 eV on average (70% of their mean size), and too low in 16. Against seven measured activation energies of eliminations from silanes, halodisilanes and germanes in the gas, r²SCAN+rVV10 with zero-point terms was off by 0.18 eV on average (8%), and missed our mark on the changes between like reactions (0.28 eV off, or about 100% of their mean size). On those molecules ωB97M-V (7%) and CCSD(T) (5%) met our marks. The highest step of one atom's removal didn't predict the measured activation energies of eight whole etches of Si and SiO₂, and missed our mark. Three of those, all by halogens or their atoms, had a stage for which no path to a stable product was found, and the other five were off by 0.8 eV on average (about 80%). These checks, and any counts of repeated searches, are from calculations in our DFT code, another code. The quickest 26 of 28 steps that were searched afresh in both codes had the same sort of outcome, though in one a search found only a part of the path. Their r²SCAN+rVV10 barriers and other energies differed by a mean 0.018 eV (under 2%), and by at most 0.05 eV but for two reaction energies (0.13 and 0.28 eV), whose searches probably found different products. The other 2 weren't compared. RPBE has no dispersion term, so can put a state that dispersion binds, as it does a large adsorbed molecule, far too high. The methods' agreement is therefore also counted without it. A value “on a cluster” is a hybrid's on the slab, corrected to the named method on a cluster that is cut from it, and so isn't independent of that hybrid's."}], "members": [{"member": "F₂", "note": "Its own record lists a doubt. A search for the etchant's first reaction there has a record of its own.", "r²SCAN+rVV10": -6.51, "HSE06-D3(BJ)": -6.1, "rev-vdW-DF2": -6.13, "RPBE": -5.49}, {"member": "HF", "r²SCAN+rVV10": 0.0, "HSE06-D3(BJ)": 0.33, "rev-vdW-DF2": 0.1, "RPBE": 0.48, "ωB97M-V on a cluster": 0.19}], "agreement": {"margin": 0.03, "all methods but RPBE and ωB97M-V on a cluster": {"on_each_member's_sign": {"agree": 1, "disagree": 0, "too_close_to_tell": 1}, "on_each_pair's_order": {"agree": 1, "disagree": 0}}, "all methods": {"on_each_member's_sign": {"agree": 1, "disagree": 0, "too_close_to_tell": 1}, "on_each_pair's_order": {"agree": 1, "disagree": 0}}, "HSE06-D3(BJ) against r²SCAN+rVV10": {"on_each_member's_sign": {"agree": 1, "disagree": 0, "too_close_to_tell": 1}, "on_each_pair's_order": {"agree": 1, "disagree": 0}, "mean_difference": 0.37, "mean_absolute_difference_as_percent_of_the_mean_size": 11.4, "mean_absolute_difference_in_changes_between_members_as_percent_of_their_mean_size": 1.2}, "rev-vdW-DF2 against r²SCAN+rVV10": {"on_each_member's_sign": {"agree": 1, "disagree": 0, "too_close_to_tell": 1}, "on_each_pair's_order": {"agree": 1, "disagree": 0}, "mean_difference": 0.24, "mean_absolute_difference_as_percent_of_the_mean_size": 7.4, "mean_absolute_difference_in_changes_between_members_as_percent_of_their_mean_size": 4.3}, "RPBE against r²SCAN+rVV10": {"on_each_member's_sign": {"agree": 1, "disagree": 0, "too_close_to_tell": 1}, "on_each_pair's_order": {"agree": 1, "disagree": 0}, "mean_difference": 0.75, "mean_absolute_difference_as_percent_of_the_mean_size": 23.0, "mean_absolute_difference_in_changes_between_members_as_percent_of_their_mean_size": 8.3}}}]}